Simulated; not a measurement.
{"formula": "HfTiO4", "space_group": "P-1", "property": "band gap's change with temperature", "method": {"name": "the non-adiabatic theory of Allen, Heine and Cardona, with r²SCAN's electrons and harmonic phonons from displaced atoms in a supercell", "program": "VASP 6.6.1, with our DFT code for the Born charges and the electronic permittivity; UPET 0.3.1 for the learned potentials; phonopy 4.13.0 to test the phonons; and our own scripts for the force constants, the longest polar waves and Fröhlich's estimate", "known_error": "In our tests on tetrahedral group IV, III–V and II–VI semiconductors, 12 slopes near 300 K were typically 12% off measurement, mostly too gentle, and 15 zero-point shifts 40% off (most against the values in Miglio et al., arXiv:2011.12765), mostly too large in size, but other crystals may err far more: in LiH the method missed nearly all of the gap's measured fall from 0 to 300 K."}, "notes": ["Each shift, and each change of the cell, is from the static crystal, whose atoms are at rest. A band edge's shift is positive upward in energy. The edges' wave vectors are the ground state's, and a real or warm crystal may order its valleys otherwise. Excitons, spin–orbit coupling and the phonons' anharmonicity are left out.", "The phonons were calculated in one supercell, of 96 atoms and with one wave vector for its electrons, and interpolated to a mesh of 18×14×14, with a correction for longer polar waves.", "A broadening of the levels by 20 meV leaves the polar phonons' part of the slope unsure by about 20%, and usually too steep.", "With Hf, spin–orbit coupling can change an edge and its shift.", "Fröhlich's binding, αħω, is what the field of the polar phonons alone would give a carrier at its band edge, and is only for comparison. Its mass is the square of the mean of √m over directions and over the edge's bands, a polar phonon's energy from the edge.", "A band edge's k is in the reciprocal vectors of the cell that is given.", "The remaining notes are on the crystal's structure and ground state.", "In a wide-gap oxide of Ti, V, Nb, Ta, Mo or W, the gap in r²SCAN is typically 0 to 15% below the measured edge of absorption, by our tests."], "caution": "Some of these results are doubtful; see the notes after them.", "values": {"slope_at_300_K_meV_per_K": null, "zero_point_shift_meV": null, "shift_at_300_K_meV": null, "change_from_0_to_300_K_meV": null, "band_gap_at_300_K_in_r²SCAN_eV": null, "by_vibrations_at_a_fixed_lattice": {"slope_at_300_K_meV_per_K": -0.57, "zero_point_shift_meV": -631, "shift_at_300_K_meV": -721}, "valence_edge_at_a_fixed_lattice": {"at": "a point near k = (0.07, 0.22, 0.07)", "slope_at_300_K_meV_per_K": 0.32, "zero_point_shift_meV": 288, "shift_at_300_K_meV": 338}, "conduction_edge_at_a_fixed_lattice": {"at": "a point near k = (0.18, 0.31, −0.45)", "slope_at_300_K_meV_per_K": -0.25, "zero_point_shift_meV": -344, "shift_at_300_K_meV": -383}, "frohlich_coupling": {"hole": 2.8, "electron": 4.8}, "frohlich_binding_meV": {"hole": 228, "electron": 391}, "frohlich_mass_m_e": {"hole": 2.1, "electron": 6.3}, "mean_electronic_permittivity": 5.3, "mean_static_permittivity": 23.7, "mean_polar_phonon_meV": 82, "mean_phonon_meV": 48, "rms_displacement_along_one_axis_pm": {"O": {"0 K": 5.4, "300 K": 7.6}, "Ti": {"0 K": 3.7, "300 K": 6.2}, "Hf": {"0 K": 2.8, "300 K": 5.9}}}, "measured": ["Measured on HfTiO4 (Pbcn): static permittivity 33.3 (ceramic, quenched (high) form)."], "structure": {"cell": {"a": 4.88, "b": 5.021, "c": 5.354, "alpha": 94.65, "beta": 92.22, "gamma": 94.22}, "sites": [["Hf", "2i", 0.0248, 0.2801, 0.2184], ["Ti", "2i", 0.473, 0.2427, 0.6911], ["O", "2i", 0.218, 0.0831, 0.8826], ["O", "2i", 0.2474, 0.5915, 0.0779], ["O", "2i", 0.2557, 0.524, 0.5628], ["O", "2i", 0.291, 0.0434, 0.3849]], "relaxed_in": "r²SCAN", "starting_structure": "an ordered model of a disordered alloy, made by putting other elements into a structure from the Materials Project or the Crystallography Open Database and relaxing it with the learned potential PET-OMat"}, "ground_state": {"method": "r²SCAN", "program": "our DFT code", "energy_above_hull_meV_per_atom": 16, "band_gap_eV": 3.64, "band_gap_with_spin_orbit_eV": 3.64, "magnetic_order": "none"}, "notes_on_the_results": {"notes": ["Relaxed again for the vibrations, in the same cell, the atoms move by up to 0.01 Å.", "The crystal distorts, or has imaginary modes at rest or under a slight strain, in the learned potential PET-OMAD, which relaxes the structure in place of DFT.", "The thermal expansion is left out, since in the learned potential PET-MAD, which relaxes the structure in place of DFT, the crystal's phonons, averaged over its pulls and pushes, have an imaginary mode of 80i cm⁻¹.", "It may be unstable, or turn so under a slight strain, but a potential can also invent such a mode.", "Without the expansion there are no totals, and the values at a fixed lattice aren't those of a real crystal.", "Halving that mesh moves the shifts at 0 and 300 K by 3 and 3 meV, and the slope by 0.00 meV/K.", "The valence edge's shift was taken 0.12 Å⁻¹ from it, at the nearest point that the sums' meshes hold, which makes it less sure.", "In VASP's runs for the vibrations, the gap between the wave vectors of the ground state's edges is 3.62 eV before any shift."]}, "run_times": {"this_property": ["Our DFT code, r²SCAN single point (12 atoms, 80 k-points): 9 s on 4 vCPUs (Intel Xeon 6975P-C).", "Our DFT code, r²SCAN DFPT permittivity and Born charges with their ground state (12 atoms, 80 k-points, 80-point k-mesh for the density and further k-points of its own for the field's response): 7 s on 16 vCPUs (AMD EPYC).", "The learned potential PET-OMAD, relaxation, and quasi-harmonic phonons in supercells (12-atom unit cell): 4.1 min on 4 vCPUs (AMD EPYC).", "The learned potential PET-MAD, relaxation, and quasi-harmonic phonons in supercells (12-atom unit cell): 5.2 min on 4 vCPUs (AMD EPYC).", "Our DFT code, r²SCAN single point with band energies, 4 runs (12 atoms, 80 k-points): from 7 s to 10 s (both of those: bands at 15 k-points) on 4 vCPUs (AMD EPYC), summing to 37 s."]}}